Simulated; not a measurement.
{"formula": "Ag2ZnSnTe4", "space_group": "I-4", "property": "Mössbauer parameters", "of": {"nucleus": "119Sn"}, "method": {"name": "r²SCAN+rVV10", "program": "dft", "known_error": "In our tests its isomer shifts missed 27 measured ones by 0.12 mm/s on average, and its splittings were typically a quarter off, and too large for tin(II)."}, "notes": ["The parameters are for atoms at rest. The splitting has the sign of eQVzz, for the excited nucleus's tabulated quadrupole moment Q of −132 mb (Stone, IAEA, INDC(NDS)-0833, 2021).", "The isomer shift is against CaSnO₃ or SnO₂, from the density at the nucleus by a straight line that is fitted to measured shifts. How well it ranks similar crystals hasn't been tested.", "Spin–orbit coupling is left out, which can move the gradients at and beside Sn and Te. In our tests it moved some heavy elements' by next to nothing, and Bi's in Bi₂Se₃ by over half.", "The remaining notes are on the crystal's structure and ground state.", "The ground state's two gaps alone don't show whether spin–orbit coupling has inverted the bands.", "r²SCAN+rVV10 puts Cu's and Ag's filled d levels too high, so such a compound's gap is typically 0.6 to 1.1 eV too narrow, and can close.", "With spin–orbit coupling a gap in r²SCAN+rVV10 is usually too narrow, unless the bands are inverted, so it needn't be nearer the real one than the gap without."], "values": {"sites": {"Sn": {"isomer_shift_mm_per_s": 1.95, "quadrupole_splitting_mm_per_s": 0.03, "Vzz_1e21_V_per_m2": -0.39, "asymmetry": 0, "Vzz_axis": "along c"}}}, "structure": {"cell": {"a": 6.39, "c": 12.375}, "sites": [["Ag", "2a", 0, 0, 0], ["Ag", "2c", 0, 0.5, 0.25], ["Zn", "2b", 0, 0, 0.5], ["Sn", "2d", 0, 0.5, 0.75], ["Te", "8g", 0.241, 0.2419, 0.3806]], "relaxed_in": "r²SCAN+rVV10", "starting_structure": "a calculated one, made by putting other elements into a structure from the Materials Project or the Crystallography Open Database and relaxing it with the learned potential PET-OMat"}, "ground_state": {"method": "r²SCAN+rVV10", "program": "dft", "energy_above_hull_meV_per_atom": 18, "magnetic_order": "none"}, "notes_on_the_results": {"notes": ["By Löwdin's projections, Sn's valence shell holds 1.40 s and 2.22 p electrons, of which the p orbital along the axis of Vzz holds 0.75 electrons, and the two across it 0.74 each on average. These counts move charge from anions to cations, so they compare only between sites with like neighbours, and to about 0.03 electron. So small an imbalance says little about the gradient. In a few test crystals an s electron was worth about +3.6 mm/s of shift, and a p electron −0.4."]}, "run_times": {"this_property": ["r²SCAN+rVV10 single point with electric field gradients (8 atoms, 144 k-points): 22 s on 4 vCPUs (AMD EPYC).", "r²SCAN+rVV10 single point (8 atoms, 144 k-points): 26 s on 4 vCPUs (AMD EPYC).", "Together these used 3.2 vCPU-minutes."]}}